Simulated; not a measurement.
{"formula": "BaAsSe3", "space_group": "P2_1/c", "property": "point defect", "of": {"defect": "Sb on Se's site", "site": ["Se", "4e", 0.3602, 0.5047, 0.2722]}, "method": {"name": "HSE06 supercell at one k-point, with the atoms held where r²SCAN+rVV10 left them after a search in PBEsol, and corrected for its size", "program": "VASP 6.6.1, with our DFT code for the band gap and the permittivities, and pydefect 0.10.1 for the correction"}, "notes": ["Charges from +3 to −1 were calculated, in a supercell of 60 atoms whose images lie 10.9 Å apart. There, at one mean-value k-point, away from Γ, VASP relaxed 19 defect structures with PBEsol, and then, with r²SCAN+rVV10, the best at each charge that the defect held. A relaxation stops, often at its first step in the second functional, once it is predicted to gain under 4 meV more in the first or 8 meV in the second, and that gain is counted. One that runs out of steps may have up to 50 meV left. The size correction (after Kumagai and Oba) uses a static permittivity of 9.6 to 11.0 by axis. Of three sites it is on the one that is lowest at a charge of −1, by 0.01 and 0.61 eV in PBEsol. Its other charges were started only there, and on another site its levels may differ.", "The remaining notes are on the crystal's structure and ground state.", "The gap in r²SCAN+rVV10 is typically 20 to 30% too narrow, by our tests."], "caution": "Some of these results are doubtful; see the notes after them.", "values": {"host_band_gap_eV": 2.42, "stable_charges": null, "transition_levels": [{"charges": "+3/+2", "above_valence_band_eV": 0.57, "below_conduction_band_eV": 1.85}, {"charges": "+2/0", "above_valence_band_eV": null, "below_conduction_band_eV": null}, {"charges": "0/-1", "above_valence_band_eV": 1.26, "below_conduction_band_eV": 1.16}]}, "structure": {"cell": {"a": 7.187, "b": 8.158, "c": 12.392, "beta": 124.15}, "sites": [["Ba", "4e", 0.207, 0.1025, 0.2495], ["As", "4e", 0.1257, 0.614, 0.067], ["Se", "4e", 0.1269, 0.1938, 0.9536], ["Se", "4e", 0.2936, 0.7083, 0.965], ["Se", "4e", 0.3602, 0.5047, 0.2722]], "relaxed_in": "r²SCAN+rVV10", "starting_structure": "a calculated one from the Alexandria database"}, "ground_state": {"method": "r²SCAN+rVV10", "program": "our DFT code", "energy_above_hull_meV_per_atom": 11, "magnetic_order": "none"}, "notes_on_the_results": {"notes": ["VASP then ran HSE06 on five of the defect's structures and on the perfect cell, with the atoms held. Those are the states that were stable in r²SCAN or might become so, and the hybrid hasn't tested any other charge. The valence-band top is the perfect cell's highest level, moved by r²SCAN's step from its k-point to the true top, and the gap of 2.4 eV is HSE06's by our DFT code.", "At a charge of +1 it was run only without spin, between two states that have spin. So a lower state there may have been missed, and the level that skips it isn't settled.", "As the Fermi level rises through the gap, the defect's charge seems to go from +3 to +2, then 0, then −1. (+3/+2) lies 0.57 eV above the valence-band top and 1.85 eV below the conduction-band bottom. (+2/0) isn't settled, and came out 0.76 eV above the valence-band top and 1.66 eV below the conduction-band bottom. It takes more than one electron at once, but there the charge +1 lies 0.04 eV higher, so near that a negative U isn't shown. (0/−1) lies 1.26 eV above the valence-band top and 1.16 eV below the conduction-band bottom.", "Counting from the valence-band top, the study from r²SCAN+rVV10's energies, in the same gap, has (+3/+2) at 0.51 eV; (+2/0) at 0.71 eV; (0/−1) at 1.25 eV.", "At a charge of −1, it has 1 Se at 2.60 Å and 1 As at 2.64 Å, where Se had 1 As at 2.30 Å, and lies 0.4 Å off the site, and one Se atom has moved 0.8 Å towards the defect's site. At a charge of 0, with one unpaired electron and 56% of the atoms' spin on one Sb, it has 1 Se at 2.50 Å and 1 As at 2.78 Å, where Se had 1 As at 2.30 Å, and lies 0.6 Å off the site, and one Se atom has moved 1.0 Å towards the defect's site. At a charge of +2, with one unpaired electron and 53% of the atoms' spin on one Sb and two As, it has 5 Se at 2.63 to 2.91 Å, where Se had 1 As at 2.30 Å (of which 1 As is now 4.17 Å away), and lies 2.4 Å off the site. At a charge of +3, it has 5 Se at 2.60 to 2.97 Å, where Se had 1 As at 2.30 Å (of which 1 As is now 4.29 Å away), and lies 2.6 Å off the site.", "At a charge of +2 and +3 it has moved so far that it is really an interstitial beside a vacancy. Only the nearest neighbours are listed, so longer bonds may be left out.", "HSE06 often makes so wide a gap too narrow, by a few tenths of an eV or, in the widest, by over 2 eV, so levels may lie further from one edge or both than is given, and one just inside the true gap may be missed."], "on_the_method": {"known_error": "Only two deep acceptors' levels were checked, which were 0.06 and 0.13 eV deeper than measured."}}, "run_times": {"this_property": ["Our DFT code, r²SCAN single point (20 atoms, 24 k-points): 21 s on 4 vCPUs (AMD EPYC).", "Our DFT code, r²SCAN single point (20 atoms, 72 k-points): 15 s on 16 vCPUs (AMD EPYC).", "Our DFT code, r²SCAN single point with band energies, 4 runs (20 atoms): from 12 s (36 k-points, bands at 4 k-points) to 21 s (24 k-points, bands at 36 k-points) on 16 vCPUs (AMD EPYC), summing to 71 s.", "Our DFT code, HSE06 single point with band energies (20 atoms, 24 k-points, bands at 5 k-points): 5.6 min on 32 vCPUs (AMD EPYC).", "Our DFT code, r²SCAN DFPT Γ-point phonons, permittivity and Born charges with their ground state (20 atoms, 24 k-points, further k-points of its own for the field's response): 2.4 min on 16 vCPUs (AMD EPYC).", "pydefect, finite-size charge corrections, 24 runs: 2 to 3 s each on 4 vCPUs (AMD EPYC), summing to 57 s.", "Its runs, timed or not, include those on the perfect crystal, and the semilocal search for the defect's structures."]}}